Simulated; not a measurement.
{"series": "Hf0.5Zr0.5O2 with 4 X on cation sites and 4 Ta on cation sites, in a cell of 32 formula units, stress-free", "what_changes": "the element X", "about": "These values are gathered from the members' own records, and the series may have further members that aren't given here. A pair of members is compared in the methods that have both. The methods disagree on it if two put it in opposite orders, each by more than any stated margin, and it's otherwise too close to tell if one is within that margin. Signs are counted likewise. A percentage is null where the mean size is within the margin. Agreement between methods doesn't show that they're right.", "quantities": [{"quantity": "the monoclinic (P2₁/c) phase's energy over the polar phase's, in meV per formula unit", "methods_and_checks": ["DFT, from structures that the learned potential PET-MAD proposed. Each semilocal functional has its own relaxations, and any other method is a single point on those of r²SCAN+rVV10. The nearest checks against measurements follow, for r²SCAN+rVV10. The tetragonal phase's energy over the monoclinic's at 0 K, against the heats of that change in hot HfO2 and ZrO2: 28% too high on 2 values (mark 30%); the change is 98% off. This missed our marks. Whether the dopants with which one lab found a high remanent polarisation (Y, La, Sr, Ba, Nd, Sm and Er) favour polar over monoclinic HfO2, at 6.25%, more than those with a low one (Al, Ga, In, Mg, Co and Ni): 42 of 42 pairs go the right way. This met our marks. The order within either group wasn't tested. Which way HfO2's phases move with more Y, Sr, Ba, Mg or Ce, against experiment: 5 of 6 go the right way. This met our marks. The wrong one is Mg's."], "members": [{"member": "Al", "r²SCAN+rVV10": -47.9, "r²SCAN": -55.9, "PBEsol": -63.1, "LDA": -55.4, "HSE06": -66.8}, {"member": "Ga", "r²SCAN+rVV10": -40.9, "r²SCAN": -51.7, "PBEsol": -55.6, "LDA": -47.0, "HSE06": -65.1}, {"member": "In", "r²SCAN+rVV10": -27.7, "r²SCAN": -43.5, "PBEsol": -44.4, "LDA": -33.0, "HSE06": -53.3}, {"member": "Sc", "r²SCAN+rVV10": -40.7, "r²SCAN": -56.7, "PBEsol": -58.1, "LDA": -46.8, "HSE06": -66.1}, {"member": "Y", "r²SCAN+rVV10": -21.9, "r²SCAN": -37.5, "PBEsol": -40.2, "LDA": -28.2, "HSE06": -46.7}, {"member": "La", "note": "The polar phase isn't kept in r²SCAN. Its own record lists a doubt. The cell that is listed as the polar phase is strongly distorted, and lies 37% of the way to the tetragonal phase.", "PBEsol": -13.0, "LDA": -2.1, "HSE06": -2.6}, {"member": "Gd", "r²SCAN+rVV10": -16.4, "r²SCAN": -31.4, "PBEsol": -34.9, "LDA": -23.1, "HSE06": -39.6}, {"member": "Lu", "r²SCAN+rVV10": -28.7, "r²SCAN": -44.7, "PBEsol": -46.7, "LDA": -35.3, "HSE06": -52.8}]}, {"quantity": "the tetragonal (P4₂/nmc) phase's energy over the polar phase's, in meV per formula unit", "methods_and_checks": ["DFT, from structures that the learned potential PET-MAD proposed. Each semilocal functional has its own relaxations, and any other method is a single point on those of r²SCAN+rVV10. The nearest checks against measurements follow, for r²SCAN+rVV10. The tetragonal phase's energy over the monoclinic's at 0 K, against the heats of that change in hot HfO2 and ZrO2: 28% too high on 2 values (mark 30%); the change is 98% off. This missed our marks. Whether the dopants with which one lab found a high remanent polarisation (Y, La, Sr, Ba, Nd, Sm and Er) favour polar over monoclinic HfO2, at 6.25%, more than those with a low one (Al, Ga, In, Mg, Co and Ni): 42 of 42 pairs go the right way. This met our marks. The order within either group wasn't tested. Which way HfO2's phases move with more Y, Sr, Ba, Mg or Ce, against experiment: 5 of 6 go the right way. This met our marks. The wrong one is Mg's."], "members": [{"member": "Al", "note": "Its own record lists a doubt. The cell that is listed as tetragonal is so only on average. It has distorted with the cell's own period, and only 33% of the Hf and Zr that could have eight bonds keep them. An undistorted tetragonal phase would lie higher.", "r²SCAN+rVV10": -7.0, "r²SCAN": -7.7, "PBEsol": -8.1, "LDA": -7.4, "HSE06": -8.4}, {"member": "Ga", "note": "Its own record lists a doubt. Of the Hf and Zr that could have eight bonds in the tetragonal cell, fewer keep them in r²SCAN (46%) than in r²SCAN+rVV10 (71%). So that cell has distorted there, and part of the difference between the functionals is one of structure.", "r²SCAN+rVV10": -8.9, "PBEsol": -6.8, "LDA": -12.0, "HSE06": -9.6}, {"member": "In", "r²SCAN+rVV10": 43.0, "r²SCAN": 35.5, "PBEsol": 38.9, "LDA": 37.9, "HSE06": 37.8}, {"member": "Sc", "note": "Its own record lists a doubt. Of the Hf and Zr that could have eight bonds in the tetragonal cell, fewer keep them in r²SCAN (50%) than in r²SCAN+rVV10 (83%). So that cell has distorted there, and part of the difference between the functionals is one of structure.", "r²SCAN+rVV10": 51.3, "PBEsol": 48.8, "HSE06": 48.1}, {"member": "Y", "r²SCAN+rVV10": 3.6, "r²SCAN": 4.6, "PBEsol": 5.5, "LDA": -2.1, "HSE06": 4.0}, {"member": "La", "note": "The polar phase isn't kept in r²SCAN. Its own record lists a doubt. The cell that is listed as the polar phase is strongly distorted, and lies 37% of the way to the tetragonal phase. The cell that is listed as tetragonal is so only on average. It has distorted with the cell's own period, and only 50% of the Hf and Zr that could have eight bonds keep them. An undistorted tetragonal phase would lie higher.", "PBEsol": -30.1, "LDA": -37.3, "HSE06": -20.5}, {"member": "Gd", "r²SCAN+rVV10": -5.9, "r²SCAN": -5.0, "PBEsol": -3.4, "LDA": -10.4, "HSE06": -6.8}, {"member": "Lu", "r²SCAN+rVV10": 20.5, "r²SCAN": 20.6, "PBEsol": 21.3, "LDA": 15.9, "HSE06": 17.1}]}, {"quantity": "the polar phase's gap, in eV", "methods_and_checks": ["DFT, from structures that the learned potential PET-MAD proposed. Each semilocal functional has its own relaxations, and any other method is a single point on those of r²SCAN+rVV10. The gap counts a defect's level. The nearest checks against measurements follow. The HSE06 gap, against a film of Hf0.5Zr0.5O2: 6% too high on 1 value (mark 10%). This met our marks."], "members": [{"member": "Al", "r²SCAN+rVV10": 4.09, "r²SCAN": 4.2, "PBEsol": 3.6, "LDA": 3.53, "HSE06": 5.24}, {"member": "Ga", "r²SCAN+rVV10": 4.03, "r²SCAN": 4.23, "PBEsol": 3.53, "LDA": 3.5, "HSE06": 5.18}, {"member": "In", "r²SCAN+rVV10": 4.1, "r²SCAN": 4.11, "PBEsol": 3.58, "LDA": 3.58, "HSE06": 5.23}, {"member": "Sc", "r²SCAN+rVV10": 4.09, "r²SCAN": 4.1, "PBEsol": 3.59, "LDA": 3.58, "HSE06": 5.21}, {"member": "Y", "r²SCAN+rVV10": 4.08, "r²SCAN": 4.09, "PBEsol": 3.58, "LDA": 3.57, "HSE06": 5.2}, {"member": "La", "note": "The polar phase isn't kept in r²SCAN. Its own record lists a doubt. The cell that is listed as the polar phase is strongly distorted, and lies 37% of the way to the tetragonal phase.", "r²SCAN+rVV10": 4.16, "PBEsol": 3.67, "LDA": 3.44, "HSE06": 5.29}, {"member": "Gd", "r²SCAN+rVV10": 4.07, "r²SCAN": 4.09, "PBEsol": 3.57, "LDA": 3.56, "HSE06": 5.19}, {"member": "Lu", "r²SCAN+rVV10": 4.0, "r²SCAN": 4.03, "PBEsol": 3.53, "LDA": 3.5, "HSE06": 5.2}], "agreement": {"margin": 0.03, "all methods": {"on_each_member's_sign": {"agree": 8, "disagree": 0}, "on_each_pair's_order": {"agree": 0}}, "PBEsol against r²SCAN+rVV10": {"on_each_member's_sign": {"agree": 8, "disagree": 0}, "on_each_pair's_order": {"agree": 17, "disagree": 0, "too_close_to_tell": 11}, "mean_difference": -0.496, "mean_absolute_difference_as_percent_of_the_mean_size": 12.2, "mean_absolute_difference_in_changes_between_members_as_percent_of_their_mean_size": 27.9}, "LDA against r²SCAN+rVV10": {"on_each_member's_sign": {"agree": 8, "disagree": 0}, "on_each_pair's_order": {"agree": 8, "disagree": 7, "too_close_to_tell": 13}, "mean_difference": -0.545, "mean_absolute_difference_as_percent_of_the_mean_size": 13.4, "mean_absolute_difference_in_changes_between_members_as_percent_of_their_mean_size": 120.8}, "HSE06 against r²SCAN+rVV10": {"on_each_member's_sign": {"agree": 8, "disagree": 0}, "on_each_pair's_order": {"agree": 10, "disagree": 0, "too_close_to_tell": 18}, "mean_difference": 1.14, "mean_absolute_difference_as_percent_of_the_mean_size": 28.0, "mean_absolute_difference_in_changes_between_members_as_percent_of_their_mean_size": 51.9}, "r²SCAN against r²SCAN+rVV10": {"on_each_member's_sign": {"agree": 7, "disagree": 0}, "on_each_pair's_order": {"agree": 5, "disagree": 4, "too_close_to_tell": 12}, "mean_difference": 0.0557, "mean_absolute_difference_as_percent_of_the_mean_size": 1.4, "mean_absolute_difference_in_changes_between_members_as_percent_of_their_mean_size": 179.5}}}, {"quantity": "the barrier to uniform reversal by the tetragonal structure, in meV per formula unit", "methods_and_checks": ["DFT, from structures that the learned potential PET-MAD proposed. Each semilocal functional has its own relaxations, and any other method is a single point on those of r²SCAN+rVV10. A barrier is its top over the starting state, so it leaves out the larger climb from any lower structure on the way. Barriers have no measured values. The nearest checks against measurements follow, for r²SCAN+rVV10. The steepest slope of a uniform reversal's energy against its polarisation, on the route where it's least, against the coercive fields along c of (111) HfO2 films with Ce, Y or Zr: 7.7 times as large on 5 values (mark 50%). This missed our marks. Films switch by nuclei and moving walls."], "members": [{"member": "Al", "note": "No value, as the reversed state relaxed to a structure nearer to the Pbcn phase."}, {"member": "Ga", "note": "Its own record lists a doubt. In r²SCAN, the reversed state of the route by the tetragonal structure relaxed to a structure nearer to the Pbcn phase.", "r²SCAN+rVV10": 19.5, "PBEsol": 20.2, "LDA": 21.5, "HSE06": 13.2}, {"member": "In", "r²SCAN+rVV10": 60.5, "r²SCAN": 55.8, "PBEsol": 56.7, "LDA": 58.4, "HSE06": 55.8}, {"member": "Sc", "r²SCAN+rVV10": 66.6, "r²SCAN": 63.8, "PBEsol": 64.1, "LDA": 64.1, "HSE06": 63.2}, {"member": "Y", "r²SCAN+rVV10": 41.9, "PBEsol": 41.5, "LDA": 41.4, "HSE06": 38.4}, {"member": "La", "note": "The polar phase isn't kept in r²SCAN. Its own record lists a doubt. The cell that is listed as the polar phase is strongly distorted, and lies 37% of the way to the tetragonal phase.", "PBEsol": 22.1, "LDA": 19.2, "HSE06": 33.0}, {"member": "Gd", "r²SCAN+rVV10": 36.6, "r²SCAN": 33.2, "PBEsol": 36.5, "LDA": 37.2, "HSE06": 32.9}, {"member": "Lu", "r²SCAN+rVV10": 52.8, "r²SCAN": 49.6, "PBEsol": 51.7, "LDA": 52.4, "HSE06": 47.4}]}, {"quantity": "the barrier to uniform reversal across the cation planes, in meV per formula unit", "methods_and_checks": ["DFT, from structures that the learned potential PET-MAD proposed. Each semilocal functional has its own relaxations, and any other method is a single point on those of r²SCAN+rVV10. A barrier is its top over the starting state, so it leaves out the larger climb from any lower structure on the way. Barriers have no measured values. The nearest checks against measurements follow, for r²SCAN+rVV10. The steepest slope of a uniform reversal's energy against its polarisation, on the route where it's least, against the coercive fields along c of (111) HfO2 films with Ce, Y or Zr: 7.7 times as large on 5 values (mark 50%). This missed our marks. Films switch by nuclei and moving walls."], "members": [{"member": "Al", "note": "Its own record lists a doubt. In r²SCAN, the reversed state of the route across the cation planes relaxed to a structure nearer to the Pbcn phase.", "r²SCAN+rVV10": 151.3, "PBEsol": 142.7, "LDA": 130.5, "HSE06": 188.5}, {"member": "Ga", "note": "Its own record lists a doubt. In r²SCAN the band across the cation planes settled on another way than in r²SCAN+rVV10, so its top (154.9 meV per formula unit) isn't counted as this route's barrier.", "r²SCAN+rVV10": 134.3, "PBEsol": 134.4, "LDA": 126.9, "HSE06": 169.2}, {"member": "In", "r²SCAN+rVV10": 139.8, "r²SCAN": 151.7, "PBEsol": 140.8, "LDA": 137.8, "HSE06": 168.3}, {"member": "Sc", "r²SCAN+rVV10": 141.1, "r²SCAN": 152.5, "PBEsol": 142.0, "LDA": 139.5, "HSE06": 170.1}, {"member": "Y", "r²SCAN+rVV10": 136.1, "r²SCAN": 147.3, "PBEsol": 138.5, "LDA": 136.8, "HSE06": 165.6}, {"member": "La", "note": "The polar phase isn't kept in r²SCAN. Its own record lists a doubt. The cell that is listed as the polar phase is strongly distorted, and lies 37% of the way to the tetragonal phase.", "PBEsol": 128.0, "LDA": 122.3, "HSE06": 162.7}, {"member": "Gd", "r²SCAN+rVV10": 127.5, "r²SCAN": 138.6, "PBEsol": 130.1, "LDA": 128.5, "HSE06": 156.2}, {"member": "Lu", "r²SCAN+rVV10": 143.0, "r²SCAN": 154.6, "PBEsol": 145.6, "LDA": 144.2, "HSE06": 172.1}]}, {"quantity": "the barrier on the lowest free path found, in meV per formula unit", "methods_and_checks": ["DFT, from structures that the learned potential PET-MAD proposed. Each semilocal functional has its own relaxations, and any other method is a single point on those of r²SCAN+rVV10. A barrier is its top over the starting state, so it leaves out the larger climb from any lower structure on the way. On a free path the rows of atoms needn't reverse in step, so its barrier depends on the cell's size. The main method is r²SCAN+rVV10. The other methods have only the saddle that is highest in the main one. Barriers have no measured values. The nearest checks against measurements follow, for r²SCAN+rVV10. The steepest slope of a uniform reversal's energy against its polarisation, on the route where it's least, against the coercive fields along c of (111) HfO2 films with Ce, Y or Zr: 7.7 times as large on 5 values (mark 50%). This missed our marks. Films switch by nuclei and moving walls."], "members": [{"member": "Al", "note": "Not every route had a reversed state to search towards. Its own record lists a doubt. In LDA no saddle was found near the free path's top, so it has no value there. The structure found as the free path's top lies no higher than an end of its path in HSE06 (-4.3 meV per formula unit), so it's no top there, and isn't given as a barrier. The free path's top lies at 0.31 eV a cell in PET-MAD and 0.62 in r²SCAN+rVV10, where an atom has moved 0.17 Å from the path. So the search is a poor guide here, and it wasn't tested that this saddle still joins the two states.", "r²SCAN+rVV10": 19.3, "r²SCAN": 6.9, "PBEsol": 23.4}, {"member": "Ga", "note": "Its own record lists a doubt. The structure found as the free path's top lies no higher than an end of its path in HSE06 (-1.3 meV per formula unit), so it's no top there, and isn't given as a barrier. The free path's top lies at -0.17 eV a cell in PET-MAD and 0.18 in r²SCAN+rVV10, where an atom has moved 0.36 Å from the path. So the search is a poor guide here, and it wasn't tested that this saddle still joins the two states.", "r²SCAN": 3.6, "PBEsol": 6.3, "LDA": 9.3}, {"member": "In", "note": "Its own record lists a doubt. In LDA no saddle was found near the free path's top, so it has no value there.", "r²SCAN+rVV10": 48.4, "PBEsol": 44.7}, {"member": "Sc", "note": "Its own record lists a doubt. r²SCAN+rVV10 found no saddle near the free path's top, which was only relaxed across PET-MAD's path, and wasn't relaxed in other functionals. The free path's top lies at 2.16 eV a cell in PET-MAD and 1.28 in r²SCAN+rVV10, where an atom has moved 0.88 Å from the path. So the search is a poor guide here, and it wasn't tested that this saddle still joins the two states.", "r²SCAN+rVV10": 40.1}, {"member": "Y", "r²SCAN+rVV10": 29.6, "r²SCAN": 24.3, "PBEsol": 30.1, "LDA": 30.6, "HSE06": 23.0}, {"member": "La", "note": "The polar phase isn't kept in r²SCAN. Its own record lists a doubt. The cell that is listed as the polar phase is strongly distorted, and lies 37% of the way to the tetragonal phase. In LDA no saddle was found near the free path's top, so it has no value there. The structure found as the free path's top lies no higher than an end of its path in PBEsol (-1.1 meV per formula unit), so it's no top there, and isn't given as a barrier.", "HSE06": 4.4}, {"member": "Gd", "note": "Its own record lists a doubt. On the free path HSE06 has only a point at the r²SCAN+rVV10 top, and is much lower there. Its own top may lie elsewhere on that path and be higher. r²SCAN+rVV10 found no saddle near the free path's top, which was only relaxed across PET-MAD's path, and wasn't relaxed in other functionals. The free path's top lies at 1.25 eV a cell in PET-MAD and 0.69 in r²SCAN+rVV10, where an atom has moved 0.77 Å from the path. So the search is a poor guide here, and it wasn't tested that this saddle still joins the two states.", "HSE06": 12.7}, {"member": "Lu", "r²SCAN+rVV10": 42.4, "r²SCAN": 36.8, "PBEsol": 41.4, "LDA": 40.8, "HSE06": 33.3}]}, {"quantity": "the polarisation that reverses by the tetragonal structure, in μC/cm²", "methods_and_checks": ["DFT, from structures that the learned potential PET-MAD proposed. Each semilocal functional has its own relaxations, and any other method is a single point on those of r²SCAN+rVV10. The nearest checks against measurements follow, for r²SCAN+rVV10. The polarisation by the tetragonal route, against spontaneous ones inferred from Y-doped HfO2 films: 12% off on 3 values (mark 20%). This met our marks. That polarisation, against √3 times the remanent one of (111) HfO2 films with Ce, Y or Zr: 2.1 times as large on 5 values (mark 20%); the changes are 46% off; 2 of 2 go the right way. This missed our marks. A remanent value counts only the part of a film that is polar and switches."], "members": [{"member": "Al", "note": "No value, as the reversed state relaxed to a structure nearer to the Pbcn phase."}, {"member": "Ga", "note": "Its own record lists a doubt. In r²SCAN, the reversed state of the route by the tetragonal structure relaxed to a structure nearer to the Pbcn phase.", "r²SCAN+rVV10": 35.3, "PBEsol": 36.8, "LDA": 44.9}, {"member": "In", "r²SCAN+rVV10": 53.0, "r²SCAN": 50.2, "PBEsol": 53.1, "LDA": 55.9}, {"member": "Sc", "r²SCAN+rVV10": 54.3, "r²SCAN": 52.2, "PBEsol": 55.0, "LDA": 57.5}, {"member": "Y", "r²SCAN+rVV10": 52.7, "r²SCAN": 50.2, "PBEsol": 53.2, "LDA": 55.6}, {"member": "La", "note": "The polar phase isn't kept in r²SCAN. Its own record lists a doubt. The cell that is listed as the polar phase is strongly distorted, and lies 37% of the way to the tetragonal phase.", "PBEsol": 40.0, "LDA": 46.7}, {"member": "Gd", "r²SCAN+rVV10": 52.5, "r²SCAN": 49.7, "PBEsol": 52.9, "LDA": 55.4}, {"member": "Lu", "r²SCAN+rVV10": 53.7, "r²SCAN": 51.5, "PBEsol": 54.2, "LDA": 56.7}]}, {"quantity": "the polarisation that reverses across the cation planes, in μC/cm²", "methods_and_checks": ["DFT, from structures that the learned potential PET-MAD proposed. Each semilocal functional has its own relaxations, and any other method is a single point on those of r²SCAN+rVV10. The nearest checks against measurements follow, for r²SCAN+rVV10. The polarisation by the tetragonal route, against spontaneous ones inferred from Y-doped HfO2 films: 12% off on 3 values (mark 20%). This met our marks. That polarisation, against √3 times the remanent one of (111) HfO2 films with Ce, Y or Zr: 2.1 times as large on 5 values (mark 20%); the changes are 46% off; 2 of 2 go the right way. This missed our marks. A remanent value counts only the part of a film that is polar and switches."], "members": [{"member": "Al", "note": "Its own record lists a doubt. In r²SCAN, the reversed state of the route across the cation planes relaxed to a structure nearer to the Pbcn phase.", "r²SCAN+rVV10": 83.3, "PBEsol": 80.6, "LDA": 77.4}, {"member": "Ga", "r²SCAN+rVV10": 80.1, "r²SCAN": 92.7, "PBEsol": 78.6, "LDA": 76.4}, {"member": "In", "r²SCAN+rVV10": 68.0, "r²SCAN": 70.1, "PBEsol": 68.0, "LDA": 67.5}, {"member": "Sc", "r²SCAN+rVV10": 67.9, "r²SCAN": 69.3, "PBEsol": 67.5, "LDA": 67.0}, {"member": "Y", "r²SCAN+rVV10": 67.5, "r²SCAN": 69.2, "PBEsol": 67.3, "LDA": 66.8}, {"member": "La", "note": "The polar phase isn't kept in r²SCAN. Its own record lists a doubt. The cell that is listed as the polar phase is strongly distorted, and lies 37% of the way to the tetragonal phase.", "PBEsol": 77.1, "LDA": 71.7}, {"member": "Gd", "r²SCAN+rVV10": 66.9, "r²SCAN": 68.9, "PBEsol": 66.9, "LDA": 66.5}, {"member": "Lu", "r²SCAN+rVV10": 67.2, "r²SCAN": 68.6, "PBEsol": 66.9, "LDA": 66.5}]}]}